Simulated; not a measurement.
{"step": "SiH4* + Br* → SiH3* + HBr*", "face": "C54-TiSi₂(131)", "about": "Part of a network of reactions for the thermal atomic layer deposition of TiSi2 on itself. The slab was cut from the crystal at rev-vdW-DF2's lattice (a = 4.805, b = 8.267, c = 8.541 Å), and is 7.5 Å thick, with its lowest 50% of atoms held and Si and Ti outermost. In rev-vdW-DF2 its surface energy is 10% above that of the lowest face that was tried, (111), at chemical potentials midway between those of the film's equilibria with its two neighbouring solids. In rev-vdW-DF2's tests of this slab with Cl, CO and an adatom, a finer k-mesh than the energies' moved an energy of adsorption by up to 0.01 eV (0.8%), a wider cell (where the site was the same) by 0.008 eV (0.5%), and more held layers by 0.01 eV (0.7%), where the percentages are of those energies' mean size. By rev-vdW-DF2's static energies this ending would take up more Si even at the film's Si-poor limit, so a lone fragment here binds to a face that would probably be partly covered. The film is taken to be this form of the crystal, though it may grow in another, or be amorphous.", "method": "Plane-wave PAW DFT in our DFT code. rev-vdW-DF2 made the structures and vibrations, from starts that learned potentials proposed, and r²SCAN+rVV10, optB88-vdW and RPBE are single points on those structures. optB88-vdW is close kin to rev-vdW-DF2, so their agreement shows little, and RPBE has no dispersion, so it binds large fragments too weakly. A star marks what is adsorbed. Each fragment is alone in its cell on a clean face, where a film that grows is crowded and rough. Energies are electronic, with no zero-point energy unless they say so. The slab is Ti24Si48, with its lowest 36 atoms held, in a cell of 1.11 nm² by 22.5 Å, with a dipole correction. Its k-mesh is 2×2 shifted for structures and 3×3 shifted for energies, which are extrapolated from a Gaussian smearing of 0.2 eV. Each energy had a search for lower electronic states. rev-vdW-DF2's also tested for a magnet, and the other methods have spin only where it found one. Reactants and products are each at their lowest found, and apart, from runs that aren't among those timed here. For a metal complex that any cycle doses, a whole silane, H2, O2, O3 and N2O, that is only among the forms in which it lands from the gas.", "search": "The learned potential PET-MAD began 36 scans and 80 guesses with the bonds half made, and refined the lowest.", "known_errors": ["Against 9 binding energies of H, O and small molecules on Ru, Rh and Ir, derived from measurements, the mean absolute error was 0.33 eV (29% of the mean size) in rev-vdW-DF2, 0.49 (43%) in r²SCAN+rVV10, 0.33 (29%) in optB88-vdW and 0.29 (25%) in RPBE. In rev-vdW-DF2, all of them were too strong. RPBE's error is mostly that of NH₃ and two alkanes, which it binds too weakly or not at all. In rev-vdW-DF2, 7 differences between them of over 0.2 eV (0.61 on average) were 25% off, and 100% had the right sign. So rev-vdW-DF2 missed our pass mark (0.2 eV and 25%, with differences under 50% off and 85% right in sign). Trends between faces are barely tested. No measured case had a halogen, a precursor or a large ligand, or was on Mo or a compound.", "A random 162 steps were searched again on PET-MAD alone, about three times as hard and from another seed. In rev-vdW-DF2 its top was over 0.1 eV lower (about 14% of a typical barrier) in 24, and that much higher in 11. Only 10 of the lower ones were converged saddles that lead to the products, and those were at most 0.5 eV lower.", "As a test of the program alone, VASP made r²SCAN+rVV10 single points on the same structures for 1099 steps of smaller fragments without spin. Its barriers differed from our DFT code's by a mean 0.004 eV (0.6% of their mean size), and by at most 0.03."], "outcome": "Its barrier is unknown, which doesn't show that the step is slow. The search with the potential found no path from these reactants to these products.", "reaction_energy_eV": {"rev-vdW-DF2": 1.08, "r²SCAN+rVV10": 1.04, "optB88-vdW": 1.19, "RPBE": 1.0, "range": "0.19 eV, 18% of their mean size (0.15 eV without RPBE)", "signs": "agree"}, "run_times": ["a search for a fragment's poses with the learned potential PET-MAD (77 atoms): 301 s on 16 vCPUs (AMD EPYC).", "a search for a step's saddles with the learned potential PET-MAD (78 atoms): 2,096 s on 16 vCPUs (Intel Xeon)."]}